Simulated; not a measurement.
{"formula": "KOsBr6", "space_group": "R-3m", "property": "Mössbauer parameters", "of": {"nucleus": "189Os"}, "method": {"name": "r²SCAN+rVV10", "program": "dft", "known_error": "These runs use the DFT code's usual PAW data, as the ground state did."}, "notes": ["The parameters are for atoms at rest. Velocities are for the γ ray of 36.2 keV. The coupling is eQVzz, for the ground level's tabulated quadrupole moment Q of +860 mb (Stone, IAEA, INDC(NDS)-0833, 2021).", "The hyperfine field rests on the calculated magnetic order, leaves out its orbital and dipolar parts, which can be as large, and isn't given as a value. It has hardly been tested at this nucleus, and may be several times off.", "The isomer shift is against a source of ¹⁸⁹Ir, from the density at the nucleus by a straight line that is fitted to the measured shifts of 5 sites. So few sites, none of them in an alloy, make the known error itself unsure, and three of them are complex ions, which we calculated in salts of our own choice. We haven't compared this nucleus's calculated couplings with measured ones.", "Spin–orbit coupling is left out, which can move the gradients at and beside Os. In our tests it moved some heavy elements' by next to nothing, and Bi's in Bi₂Se₃ by over half.", "The gradients are those of the magnetic state, whose order, uneven filling of the orbitals or slight distortion can give a site a gradient or an asymmetry that the structure's symmetry forbids.", "The gradient at Os depends on how its open d shell is filled, which spin–orbit coupling, left out here, can change. In our tests on four salts of Fe with nearly degenerate d orbitals, the splittings were mostly 1.6 to 3 times too large.", "The remaining notes are on the crystal's structure and ground state.", "Without a U, the gap in r²SCAN+rVV10 of a compound with moments on an open d shell can be several times too narrow.", "The magnetic orders were compared without spin–orbit coupling, which is strong on Os, and can change which is lowest.", "r²SCAN+rVV10 can choose the wrong magnetic order, or give one to a crystal that really has none."], "structure": {"cell": {"a": 9.944, "c": 8.603}, "sites": [["K", "3a", 0, 0, 0], ["Os", "3b", 0, 0, 0.5], ["Br", "18h", 0.1165, 0.8835, 0.6658]], "relaxed_in": "r²SCAN+rVV10", "starting_structure": "a calculated one, made by putting other elements into a structure from the Materials Project or the Crystallography Open Database and relaxing it with the learned potential PET-OMat"}, "values": {"sites": {"Os": {"isomer_shift_mm_per_s": 0.31, "quadrupole_coupling_mm_per_s": 2.13, "Vzz_1e21_V_per_m2": 2.99, "asymmetry": 0, "Vzz_axis": "along c", "contact_hyperfine_field_T": null}}}, "ground_state": {"method": "r²SCAN+rVV10", "program": "dft", "energy_above_hull_meV_per_atom": 23, "magnetic_order": "antiferromagnetic"}, "notes_on_the_results": {"notes": ["At Os the calculation gives a contact hyperfine field of size 51.2 T.", "By Löwdin's projections in the DFT code, Os's d orbitals hold 6.34 electrons, and dxy + dx²−y² − (dxz + dyz)/2 − dz² is +0.04, with z along the axis of Vzz. These counts move charge from anions to cations, so they compare only between sites with like neighbours, and to about 0.03 electron. A positive imbalance makes Vzz more positive, but uneven p orbitals, which aren't counted, often outweigh it.", "The remaining notes are on the crystal's structure and ground state.", "The crystal's strongest bonds, judged by their lengths, formed chains before its relaxation, and now form a three-dimensional network.", "The crystal lies 23 meV per atom above another structure of this formula, one from Alexandria in space group C2/c."]}, "run_times": {"this_property": ["r²SCAN+rVV10 single point with electric field gradients (16 atoms, 80 k-points, spin-polarised): 34 s on 4 vCPUs (Intel Xeon).", "r²SCAN+rVV10 single point (16 atoms, 80 k-points, spin-polarised): 16 s on 16 vCPUs (Intel Xeon).", "Together these used 6.5 vCPU-minutes."]}}